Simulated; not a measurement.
{"step": "SiI3OCH3* → SiI2OCH3* + I*", "covered_by": "O*, 18 in the cell, or 11.7 a nm²", "face": "NbSi₂(10-12)", "about": "Part of a network of reactions for the thermal atomic layer deposition of NbSi2 on itself. The slab was cut from the crystal at rev-vdW-DF2's lattice (a = 4.810, c = 6.607 Å), and is 7.6 Å thick, with its lowest 52% of atoms held and Si outermost. In rev-vdW-DF2 it had the lowest surface energy, by only 1 to 3%, of 24 endings of 6 low-index faces that aren't polar, each in its smallest cell, at chemical potentials midway between those of the film's equilibria with its two neighbouring solids. In rev-vdW-DF2's tests of this slab with Cl, CO and an adatom, a finer k-mesh than the energies' moved an energy of adsorption by up to 0.006 eV (0.5%), a wider cell (where the site was the same) by 0.01 eV (1.0%), and more held layers by 0.03 eV (2.5%), where the percentages are of those energies' mean size.", "method": "Plane-wave PAW DFT in our DFT code. rev-vdW-DF2 made the structures and vibrations, from starts that learned potentials proposed, and r²SCAN+rVV10, optB88-vdW and RPBE are single points on those structures. optB88-vdW is close kin to rev-vdW-DF2, so their agreement shows little. RPBE has no dispersion, so it binds large fragments too weakly, to the slab and to each other. A star marks what is adsorbed. Energies are electronic, with no zero-point energy unless they say so. PET-MAD ran with D3 dispersion. The slab is Nb27Si60, with its lowest 45 atoms held, in a cell of 1.53 nm² by 27.5 Å, with a dipole correction. Its k-mesh is 2×2 shifted for structures and 3×3 shifted for energies, which are extrapolated from a Gaussian smearing of 0.2 eV. Each energy had a search for lower electronic states. rev-vdW-DF2's also tested for a magnet, and the other methods have spin only where it found one. In a bond or a structure the slab's atoms are marked (s) and the layer's (l), and z is from the slab's highest atom under the layer alone. Atoms count as bonded within 1.22 times the sum of their covalent radii plus 0.1 Å, and hollows of different stacking aren't told apart. Wavenumbers are with the slab held still, so by the reduced mass the stretch of a bond to one of its atoms is too low, by up to about half where that atom is much the lighter. The layer is held still too, so the stretch of a heavy atom's bond to one of its light atoms can be several times too low. The layer's copies are spectators, and whatever the equation names is added to them. Every structure has that same count, which stay whole on the slab but are arranged anew, and its energy is taken against the layer alone, as its own search arranged it, which needn't be the lowest way. What is added can squeeze the spectators into the rest of a small cell, which can cost more than on a wide face at this coverage. Only a metal atom that is added, bare or in a complex, may bond to spectators, and not if one of its ligands is their like. Any other bond to one counts as another species, and so as another step. Whether such a layer would form, or last at a process's temperature, isn't tested here. Each reactant and product is at its lowest found, in a cell of its own with the whole layer. But SiI3OCH3* was sought by landing the free molecule, so a lower form may lie behind a barrier. A path may pass through such a form, and the values still count from the given one.", "the_layer_alone_in_rev-vdW-DF2": {"copies_by_their_bonds": {"O to 2 Si": 6, "O to 2 Nb and 1 Si": 6, "O to 1 Nb and 1 Si": 3, "O to 1 Nb and 2 Si": 3}, "it_rebuilds_the_face": "It moves atoms of the slab by up to about 1.2 Å."}, "search": "The learned potential PET-MAD began 18 scans and 40 guesses with the bonds half made, tried tops in 112 further arrangements of the spectators, and refined the lowest. DFT tried 3 of its lowest paths, and a lower one may exist. Moves between sites, of the spectators too, are taken to be faster than the step.", "known_errors": ["Against 15 barriers of small molecules on Ru, Rh, Ir and NiAl, derived from measurements (three are those of functionals that match molecular beams, one of them RPBE), the mean absolute error was 0.41 eV (46% of the mean size) in rev-vdW-DF2, 0.50 (55%) in r²SCAN+rVV10, 0.35 (39%) in optB88-vdW and 0.16 (18%) in RPBE. On average rev-vdW-DF2 put the 7 from the gas 0.56 eV (77%) too low, the 5 splittings on the surface 0.29 eV (31%) too low and the 3 recombinations 0.28 eV (22%) too high. In rev-vdW-DF2, 29 differences between them of over 0.2 eV (0.87 on average) were 58% off, and 86% had the right sign. So rev-vdW-DF2 missed our pass mark (0.2 eV and 25%, with differences under 50% off and 85% right in sign). RPBE met it. Trends between faces are barely tested. No measured case had a halogen, a precursor or a large ligand, or was on Mo or a silicide.", "That check is of clean faces. Among spectators only two values were checked, water's binding among O on Ru and CO's barrier to burning among O on Rh (with 0.44 of a layer, against the measured 0.5), and the mean absolute error was 0.18 eV (20% of the mean size) in rev-vdW-DF2, 0.33 (37%) in r²SCAN+rVV10, 0.18 (21%) in optB88-vdW and 0.27 (30%) in RPBE. These are too few for a pass.", "A lower arrangement may exist. A fragment that is no step's reactant has seldom had such a start.", "Of 161 random states and tops on covered faces, a search twice as long from another seed found one lower by over 0.1 eV for 29 (18%), by 1.12 eV at most, and only a higher one for 25. It found one for 1 of the 2 that had none.", "In 14 random cases with no spin in the narrower cells, VASP's r²SCAN+rVV10 gave the saddles' heights over their two ends within 0.008 eV of this program's on average (1.0% of their mean size), and 0.04 eV at worst."], "outcome": "The top is a saddle that was converged on DFT's forces, with a negative curvature along its mode. DFT relaxations from its two sides gave the structures before and after it. Those could stop at 0.05 eV/Å, so either may be a shelf and no true minimum.", "top_above_the_reactants_eV": {"covered": {"rev-vdW-DF2": 0.69, "r²SCAN+rVV10": 0.82, "optB88-vdW": 0.51, "RPBE": 0.89, "range": "0.38 eV, 52% of their mean size (0.31 eV without RPBE)"}, "clean": {"rev-vdW-DF2": 0.07, "r²SCAN+rVV10": 0.2, "optB88-vdW": 0.1, "RPBE": 0.21}}, "top_above_the_free_molecule_eV": {"covered": {"rev-vdW-DF2": -0.13, "r²SCAN+rVV10": -0.03, "optB88-vdW": -0.52, "RPBE": 1.23, "range": "1.75 eV, 366% of their mean size (0.49 eV without RPBE)", "signs": "differ, but only by RPBE's"}, "clean": {"rev-vdW-DF2": -0.74, "r²SCAN+rVV10": -0.61, "optB88-vdW": -0.79, "RPBE": 0.55}}, "top_above_the_products_eV": {"covered": {"rev-vdW-DF2": 2.01, "r²SCAN+rVV10": 2.32, "optB88-vdW": 1.72, "RPBE": 1.64, "range": "0.68 eV, 35% of their mean size (0.60 eV without RPBE)"}}, "reaction_energy_eV": {"covered": {"rev-vdW-DF2": -1.32, "r²SCAN+rVV10": -1.5, "optB88-vdW": -1.21, "RPBE": -0.75, "range": "0.75 eV, 63% of their mean size (0.29 eV without RPBE)", "signs": "agree"}}, "rise_of_the_top_from_the_clean_face_eV": {"rev-vdW-DF2": 0.62, "r²SCAN+rVV10": 0.58, "optB88-vdW": 0.27, "RPBE": 0.68, "range": "0.41 eV, 76% of their mean size (0.35 eV without RPBE)", "signs": "agree"}, "rates": {"about": "By transition-state theory, at kT/h over the highest in free energy of the top and the two sides, with no tunnelling, diffusion or count of equivalent paths. Where two fragments meet, a constant is per site, and is to be multiplied by both coverages. The adsorbate's atoms vibrate harmonically on a rigid slab, with imaginary modes and those under 50 cm⁻¹ raised to that, which understates the entropy of what is loosely bound. They leave out the layer's own vibrations and the entropy of its arrangements.", "°C": [200, 300, 400], "forward": {"rev-vdW-DF2_zero_point_change_to_the_top_eV": -0.02, "rev-vdW-DF2_prefactor_over_the_top_at_300_°C_per_s": "3.5e+12", "log10_rate_constant_per_s": {"rev-vdW-DF2": [5.4, 6.7, 7.6], "r²SCAN+rVV10": [4.0, 5.5, 6.6], "optB88-vdW": [7.3, 8.2, 8.9], "RPBE": [3.3, 4.9, 6.1], "range": [4.0, 3.3, 2.8], "range_without_RPBE": [3.3, 2.7, 2.3]}}, "backward": {"rev-vdW-DF2_zero_point_change_to_the_top_eV": -0.01, "rev-vdW-DF2_prefactor_over_the_top_at_300_°C_per_s": "6.4e+12", "log10_rate_constant_per_s": {"rev-vdW-DF2": [-8.5, -4.8, -2.2], "r²SCAN+rVV10": [-11.9, -7.5, -4.5], "optB88-vdW": [-5.5, -2.3, 0.0], "RPBE": [-4.5, -1.5, 0.7], "range": [7.4, 6.0, 5.2], "range_without_RPBE": [6.4, 5.2, 4.5]}}, "from_the_gas": {"about": "Of an ideal gas that is trapped at every collision, and then either leaves or takes this step, on 15 sites a nm². It assumes a free way to where the path begins, which may be a ready hole in the layer, so the real chance may be orders of magnitude lower.", "collisions_per_site_and_s_at_10_Pa": [3900.0, 3500.0, 3200.0], "log10_chance_per_collision_if_the_way_in_is_free": {"rev-vdW-DF2": [-5.2, -5.2, -5.2], "r²SCAN+rVV10": [-6.2, -6.1, -5.9], "optB88-vdW": [-1.1, -1.8, -2.3], "RPBE": [-19.6, -17.2, -15.4], "range": [18.5, 15.4, 13.1], "range_without_RPBE": [5.1, 4.3, 3.6]}}}, "in_rev-vdW-DF2": {"apart": {"SiI3OCH3*": "no bond to the slab", "SiI2OCH3*": "O to 1 Si; Si to 1 Nb and 3 Si; I to 1 Si", "I*": "I to 1 Nb and 1 Si"}, "along_the_path": {"before": {"eV_against_the_top_on_the_structures_mesh": -0.63, "parting_Si6–I8_Å": 2.43, "bonded": "O to 1 Si"}, "top": {"eV_against_the_top_on_the_structures_mesh": 0.0, "parting_Si6–I8_Å": 2.63, "bonded": "O to 1 Si; I to 1 Si"}, "after": {"eV_against_the_top_on_the_structures_mesh": -1.11, "parting_Si6–I8_Å": 4.48, "bonded": "O to 1 Si; Si to 1 Si; I to 1 Si"}}, "at_the_top": {"bonds_to_the_slab_Å": {"O5–Si(s)": [1.86], "I8–Si(s)": [2.82]}, "own_bonds_Å": {"C1–H2": 1.09, "C1–H3": 1.09, "C1–H4": 1.09, "C1–O5": 1.49, "O5–Si6": 1.76, "Si6–I7": 2.48, "Si6–I8": 2.63, "Si6–I9": 2.48}, "bader_charge_e": -0.17, "bader_charges_e": {"C1": 0.35, "H2": 0.13, "H3": 0.06, "H4": 0.05, "O5": -1.44, "Si6": 1.57, "I7": -0.36, "I8": -0.25, "I9": -0.29}, "work_function_eV": {"the_layer_alone": 5.6, "with_it": 4.57}, "wavenumbers_cm-1": "17i 17 23 26 48 53 53 61 72 89 100 179 239 244 346 352 428 585 848 1116 1154 1412 1423 1439 2980 3083 3094", "to_the_nearest_spectators_Å": ["H2–O(l) 2.18", "O5–O(l) 2.62", "O5–O(l) 2.78"], "structure_Å": "C1 0.00 0.00 3.07; H2 0.45 -0.43 2.17; H3 0.76 0.30 3.80; H4 -0.73 -0.69 3.50; O5 -0.72 1.24 2.65; Si6 -1.75 2.16 3.74; I7 -1.22 1.41 6.05; I8 -4.04 1.10 2.99; I9 -1.04 4.50 3.40; Si(s) -0.64 1.63 0.83; Si(s) -4.81 0.07 0.48; O(l) -0.03 -1.86 0.61; O(l) 0.94 1.49 0.65; O(l) -1.54 0.42 0.12"}}, "notes": ["SiI3OCH3* is bound differently on the clean face (I to 1 Nb), so the two faces' values are of unlike states.", "In RPBE the reactant lies above the free molecule at this structure, so barriers and rates from that state mean little there."], "doubts": ["The barrier to getting through the layer from the gas has no estimate here, and may be what limits this step.", "Some of these results are doubtful; see the notes after them."], "notes_on_the_results": {"doubts": ["SiI3OCH3*, with the layer, moves an atom of the slab by about 1.22 Å, so it doesn't simply lie on the face as that was cut.", "SiI2OCH3*, with the layer, moves an atom of the slab by about 1.22 Å, so it doesn't simply lie on the face as that was cut.", "I*, with the layer, moves an atom of the slab by about 1.78 Å, so it doesn't simply lie on the face as that was cut.", "The top, with the layer, moves an atom of the slab by about 1.6 Å, so it doesn't simply lie on the face as that was cut."]}, "run_times": ["a search for a fragment's layers with the learned potential PET-MAD (123 atoms): 10,681 s on 16 vCPUs (AMD EPYC).", "anneals by molecular dynamics, and relaxations with a learned potential, and not DFT (105 atoms): 36 s on one shared H100.", "relaxations with a learned potential, and not DFT (105 atoms): 2 s on one shared H100.", "rev-vdW-DF2 relaxation of a slab in our DFT code, 4 runs (105 atoms): 90 to 146 s each on 16 vCPUs (AMD EPYC, Intel Xeon).", "rev-vdW-DF2 single point on a slab in our DFT code, with a search for lower electronic states, 4 runs (105 to 114 atoms): 99 to 610 s each on 16 vCPUs (AMD EPYC, Intel Xeon).", "a search for a fragment's poses with the learned potential PET-MAD (96 atoms): 661 s on 16 vCPUs (AMD EPYC).", "a search for a step's saddles with the learned potential PET-MAD, 2 runs (96 to 114 atoms): 2,038 to 2,264 s each on 16 vCPUs (AMD EPYC, Intel Xeon).", "a search for a fragment's poses among spectators with the learned potential PET-MAD (114 atoms): 958 s on 16 vCPUs (AMD EPYC).", "rev-vdW-DF2 search for a saddle and its ends in our DFT code, with the learned potential PET-MAD choosing the steps (114 atoms): 1,422 s on 16 vCPUs (Intel Xeon).", "r²SCAN+rVV10 single point on a slab in our DFT code, with a search for lower electronic states, 2 runs (105 to 114 atoms): 209 to 547 s each on 16 vCPUs (AMD EPYC, Intel Xeon).", "optB88-vdW single point on a slab in our DFT code, with a search for lower electronic states, 2 runs (105 to 114 atoms): 61 to 81 s each on 16 vCPUs (AMD EPYC).", "RPBE single point on a slab in our DFT code, with a search for lower electronic states, 2 runs (105 to 114 atoms): 36 to 138 s each on 16 vCPUs (AMD EPYC, Intel Xeon).", "rev-vdW-DF2 force constants of an adsorbate by finite differences in our DFT code, 2 runs (114 atoms): 700 to 1,295 s each on 16 vCPUs (AMD EPYC, Intel Xeon)."]}